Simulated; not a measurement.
{"formula": "EuRhGe3", "space_group": "I4mm", "property": "magnetic moments under pressure", "method": {"name": "r²SCAN, from cells of slightly less and more volume with the shape and atoms relaxed, at 0 K", "program": "dft", "known_error": "In our tests of r²SCAN on three strongly magnetic metals, the net moment's fall with pressure was within 12% of the measured one in two of them, but three times too small in YFe₂, and in 29 crystals whose d ln m/d ln V was 1 or more, another meta-GGA found no magnetic order in half, and typically differed by a factor of two in the rest."}, "notes": ["The remaining notes are on the crystal's structure and ground state.", "r²SCAN puts Eu's filled 4f levels too high, which narrows the gap of a compound of divalent Eu or closes it, and its volume can be 5% too small.", "r²SCAN can choose the wrong magnetic order in a metal."], "structure": {"cell": {"a": 4.408, "c": 10.053}, "sites": [["Eu", "2a", 0, 0, 0], ["Rh", "2a", 0, 0, 0.3462], ["Ge", "2a", 0, 0, 0.5842], ["Ge", "4b", 0, 0.5, 0.2424]], "relaxed_in": "r²SCAN", "starting_structure": "a calculated one from the Materials Project"}, "values": {"log_moment_slope_with_log_volume": 0.05, "hydrostatic_bulk_modulus_GPa": 95.8}, "measured": ["Measured: bulk modulus 73 GPa (powder, synchrotron XRD in helium)."], "ground_state": {"method": "r²SCAN", "program": "dft", "energy_above_hull_meV_per_atom": 0, "magnetic_order": "antiferromagnetic"}, "notes_on_the_results": {"notes": ["With 2% less and more volume (steps of 0.02 in ln V), and the shape and atoms relaxed, in the same magnetic order, the pressure changes by +2.01 and −1.83 GPa, which is a bulk modulus of 95.8 GPa. Each 1% of volume changes a by 0.35% and c by 0.29%.", "The integral of the spin density's size, which is 1.41 μB per atom, changes by −0.09% when squeezed and by +0.09% when stretched, so d ln m/d ln V is 0.05."]}, "run_times": {"this_property": ["r²SCAN relaxation in a fixed cell, 7 runs (10 atoms, 480 k-points, spin-polarised): from 46 s (2 steps) to 90 s (4 steps) on 16 vCPUs (AMD EPYC), summing to 8.4 min."]}}